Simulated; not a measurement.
{"formula": "Ba4Zr3S10", "space_group": "I4/mmm", "property": "band gap", "method": {"name": "HSE06, without phonons or spin–orbit coupling, but for the values that name the coupling", "program": "dft", "known_error": "In our tests on 150 semiconductors to which it gave 1 to 4 eV, HSE06 missed the measured gap by 0.3 eV on average, and was up to about 1 eV too narrow in ionic ones."}, "notes": ["Coordinates of k are in the reciprocal axes of the conventional cell."], "structure": {"cell": {"a": 5.001, "c": 35.607}, "sites": [["Ba", "4e", 0, 0, 0.3001], ["Ba", "4e", 0, 0, 0.4322], ["Zr", "2a", 0, 0, 0], ["Zr", "4e", 0, 0, 0.143], ["S", "4c", 0, 0.5, 0], ["S", "4e", 0, 0, 0.0705], ["S", "4e", 0, 0, 0.2132], ["S", "8g", 0, 0.5, 0.1392]], "relaxed_in": "r²SCAN+rVV10", "starting_structure": "a calculated one from the Materials Project"}, "values": {"band_gap_eV": 1.19, "gap_type": "indirect", "valence_top_at": "zone-boundary point k = (0.5, 0.5, 0)", "conduction_bottom_at": "Γ", "least_direct_gap_eV": 1.56, "least_direct_gap_at": "Γ", "band_gap_with_spin_orbit_eV": 1.19}, "ground_state": {"method": "r²SCAN+rVV10", "program": "dft", "energy_above_hull_meV_per_atom": 13, "band_gap_eV": 0.73, "magnetic_order": "none"}, "notes_on_the_results": {"notes": ["Spin–orbit coupling doesn't change the gap in r²SCAN on this structure, and so is taken not to change HSE06's."]}, "run_times": {"this_property": ["HSE06 single point with band energies, 2 runs (17 atoms, 49 k-points, bands at 1 k-point): 97 s to 2.0 min each on 16 vCPUs (AMD EPYC).", "r²SCAN single point, 2 runs (17 atoms): 7 s (25 k-points) and 19 s (128 k-points) on 4 vCPUs (AMD EPYC).", "r²SCAN single point with band energies (17 atoms, 49 k-points, bands at 44 k-points): 9 s on 16 vCPUs (AMD EPYC).", "r²SCAN single point with band energies (17 atoms, 49 k-points, bands at 7 k-points): 13 s on 4 vCPUs (AMD EPYC).", "r²SCAN+SOC single point with band energies (17 atoms, 49 k-points, with a search for the band edges): 4.2 min on 16 vCPUs (AMD EPYC).", "Together these used 2.2 vCPU-hours.", "Of these, the runs added for a study of the band edges with spin–orbit coupling used 72 vCPU-minutes."]}}